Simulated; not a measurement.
{"formula": "Ca2Ni5Cu5", "space_group": "Pmmm", "property": "Bader charges", "method": {"name": "r²SCAN, with Bader's analysis of the density", "program": "our DFT code", "known_error": "In our tests on over 100 crystals, our DFT code's and VASP's mean charges of an element differed by 0.01 e in the median, and by about 0.3 e at most, in perchlorates, where our DFT code's match a calculation with all the electrons."}, "notes": ["A Bader charge is not an oxidation state: in a salt it's usually smaller, and in an alloy it also counts how the atoms share the space.", "Our own script averages the atoms' charges, and gives any maximum of the density on a bond between two like atoms of a non-metal or metalloid to those atoms.", "Electrons between the atoms, as in an electride, count as an atom's unless the density has a maximum there."], "caution": "The crystal's structure or ground state is in some doubt; see the notes after the results.", "structure": {"cell": {"a": 3.95, "b": 4.911, "c": 8.592}, "sites": [["Ca", "1a", 0, 0, 0], ["Ca", "1g", 0, 0.5, 0.5], ["Ni", "1d", 0.5, 0, 0.5], ["Ni", "4v", 0.5, 0.2509, 0.2534], ["Cu", "1f", 0.5, 0.5, 0], ["Cu", "2q", 0, 0, 0.3328], ["Cu", "2r", 0, 0.5, 0.173]], "relaxed_in": "r²SCAN", "starting_structure": "a calculated one from the Open Quantum Materials Database"}, "values": {"mean_charges_e": {"Ca": 1.38, "Ni": -0.32, "Cu": -0.23}, "mean_basin_volumes_Å3": {"Ca": 12.6, "Ni": 14.6, "Cu": 13.7}}, "ground_state": {"method": "r²SCAN", "program": "our DFT code", "energy_above_hull_meV_per_atom": 2, "magnetic_order": "antiferromagnetic", "kind_of_order_is_decided_in_this_method": false}, "notes_on_the_results": {"notes": ["The remaining notes are on the crystal's structure and ground state.", "The magnetic order is undecided, since the lowest states are too close to rank with confidence. DFT often gives a metal weak moments that the real one lacks, so this one's may not be real."]}, "run_times": {"this_property": ["Our DFT code, r²SCAN single point with Bader charges (24 atoms, 280 k-points, spin-polarised): 1.8 min on 16 vCPUs (AMD EPYC)."]}}